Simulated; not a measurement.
{"formula": "Mg2AgAl2", "space_group": "C2/m", "property": "optical response and colour of a metal", "method": {"name": "r²SCAN", "program": "dft", "known_error": "In our tests on 21 metals, its reflectance near 633 nm missed the measured one by 4 percentage points in the median, but by 19 to 28 in copper, TiN and AuAl₂, and in an earlier test by 38 in VN."}, "notes": ["The spectrum is that of independent particles, without local fields or spin–orbit coupling. The free electrons' damping isn't calculated, but taken as 0.1 eV. The transitions between bands are smeared by 0.1 eV, and their lifetimes, which would smooth peaks and dips, are left out.", "A reflectance is a flat surface's at normal incidence, and the colour is that of its mirror reflection in daylight. They and ε are means over polarisations. The film is free-standing and has that mean ε, and the sunlight is AM1.5G. The sphere is far smaller than the wavelength, and a value for a range is a mean over photon energy.", "r²SCAN puts the filled d bands of Ag too high, so any transitions from them begin too low, in a true metal by some tenths of an eV.", "The lowest plasmon is taken as the first energy at which ε₁ rises through zero with an ε₂ under 2, or under 5 if that zero is sharp. The strongest peak of energy loss can lie far higher. Over 8 eV ε₁ often grazes zero, so the plasmon can be many eV wide, and another zero could have counted. Its energy hasn't been tested against measurement."], "values": {"unscreened_plasma_energy_of_free_electrons_eV": 7.02, "least_unscreened_plasma_energy_over_polarisations_eV": 5.05, "polarisation_of_plasmon_and_onset": "in the direction in which the crystal conducts best", "lowest_plasmon_eV": 12.41, "interband_onset_eV": null, "reflectance_percent": {"450 nm": 80, "550 nm": 80, "633 nm": 79, "650 nm": 78}, "permittivity_at_633_nm": {"ε1": -26, "ε2": 36}, "interband_ε2": {"0.5 eV": 60, "0.75 eV": 43, "1 eV": 34, "1.25 eV": 43, "1.5 eV": 47, "2 eV": 34, "3 eV": 9.9, "5 eV": 1.7}, "plasmonic_quality_−ε1/ε2_at_633_nm": 0.71, "colour_CIELAB": {"L*": 91, "a*": 0, "b*": 0, "C*": 0}, "sunlight_absorbed_by_an_opaque_piece_percent": 22, "daylight_through_a_10_nm_film_percent": 12, "width_of_hyperbolic_range_eV": 0.0, "absorption_of_a_small_sphere_in_water_um2_per_um3": {"400 to 700 nm": 6.6, "700 to 1350 nm": 2.3}, "mean_interband_ε2_from_800_to_2500_nm": 43}, "structure": {"cell": {"a": 12.871, "b": 4.728, "c": 3.089, "beta": 100.42}, "sites": [["Mg", "4i", 0.3896, 0, 0.1399], ["Ag", "2a", 0, 0, 0], ["Al", "4i", 0.1926, 0, 0.4563]], "relaxed_in": "r²SCAN", "starting_structure": "a calculated one from the Alexandria database"}, "ground_state": {"method": "r²SCAN", "program": "dft", "energy_above_hull_meV_per_atom": 86, "magnetic_order": "none"}, "notes_on_the_results": {"notes": ["The free electrons' plasma energy is 7.02 eV (8.1 along b, 7.6 along c and 5.1 perpendicular to the bc plane). The plasmon is given for light polarised in the direction in which the crystal conducts best. With the transitions between bands, the lowest plasmon lies at 12.41 eV, where that polarisation's ε₁ rises through zero and ε₂, with the free electrons' part, is 0.48.", "Up to 8 eV, the mean ε₂ of the transitions between bands has a local peak of 47 at 1.4 eV. For light polarised in the direction in which the crystal conducts best, the ε₂ of the transitions between bands is already over 1 at 0.3 eV, the lowest energy that is looked at, so no onset is given. A clear window, in which it stays under 1 just above the plasmon, is looked for only where the plasmon lies under 5 eV.", "At 633 nm, by axis, ε is −33 + 24i at 6° from c, −32 + 28i along b and −13 + 57i nearly perpendicular to the bc plane. Depending on the polarisation, the reflectance runs from 72 to 83%, a contrast of 11 points.", "The absorption of a small sphere of it in water has no strong, clear peak between 0.5 and 5 eV, but rises to 146 μm² per μm³ by 5 eV. The sphere's plasmon needs ε₁ near −3.5 and a small ε₂.", "From 0.78 eV to 1.78 eV, ε₁ is negative for one polarisation and positive for another. But to count as hyperbolic it has to be larger in size than ε₂ in both, and no such range is 0.05 eV wide. Within that stretch it comes nearest at 1.16 eV, where ε is −32 + 34i along b and 29 + 35i nearly perpendicular to the bc plane.", "The remaining notes are on the crystal's structure and ground state.", "The crystal's relaxation began in space group P-1 with 10 atoms in the primitive cell, and ended within 0.03 Å of the higher symmetry of space group C2/m."]}, "run_times": {"this_property": ["r²SCAN single point with independent-particle optics (5 atoms, 720 k-points, 360-point k-mesh for the optics, 52 bands, k·p interpolation between the k-points): 59 s on 4 vCPUs (Intel Xeon)."]}}